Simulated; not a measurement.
{"formula": "K2Sn2S5", "space_group": "C2/c", "property": "relaxed structure and ground state", "method": {"name": "r²SCAN+D3", "program": "dft", "in_general": "The crystal is relaxed with density functional theory in a plane-wave PAW code, using r²SCAN+D3, with spin. That is r²SCAN, a meta-GGA functional, with the D3(BJ) correction for dispersion forces. DFT starts from a learned potential's guess (PET-MAD or PET-OMat) where that lies near the starting structure, and from the starting structure too where the guess goes far. A few collinear magnetic orders are tried wherever a moment survives, and the relaxation keeps the starting symmetry unless such an order lowers it. All this is at 0 K, for perfectly ordered crystals, without zero-point energy, spin–orbit coupling or a Hubbard U. D3 adds an attraction between pairs of atoms, whose strength goes by their elements and their numbers of neighbours. It is used with Becke–Johnson damping and without its three-body term. D4 has one, but its pair terms differ too, since they depend on charges and have other fitted numbers. In the binding between layers, chains or molecules, that difference outweighed the triples in about half of 38 crystals that we compared. For some elements the pairs' strength can change abruptly with the number of neighbours, which put steps of up to 75 meV per atom in the energies of their measured crystals as we scaled the cells. Such steps turned up with Cr, Mn, Fe, Co, Ni, Ge, Mo, Tc, Ru, Pd, In, Sn, W, Re, Tl and Pb, though seldom with some of them."}, "notes": ["The dispersion term of r²SCAN+D3 can change abruptly with an atom's number of neighbours. As we scaled measured crystals' cells, this put steps of up to 6 meV per atom in the energies of some with Sn. We didn't check this crystal or its elements' references for such a step. One could make its cell and energy wrong."], "values": {"volume_Å3_per_atom": 26.06, "density_g_per_cm3": 3.37, "formation_energy_eV_per_atom": -0.943, "band_gap_eV": 1.91, "least_direct_gap_eV": 2.16, "magnetic_order": "none"}, "structure": {"cell": {"a": 11.044, "b": 7.698, "c": 11.617, "beta": 108.18}, "sites": [["K", "8f", 0.2215, 0.1653, 0.3176], ["Sn", "8f", 0.0934, 0.3418, 0.9416], ["S", "4e", 0, 0.8235, 0.25], ["S", "8f", 0.0199, 0.3676, 0.119], ["S", "8f", 0.1967, 0.0476, 0.0396]], "relaxed_in": "r²SCAN+D3", "starting_structure": "a calculated one from the Materials Project", "before_relaxation": {"space_group": "C2/c", "cell": {"a": 11.124, "b": 7.84, "c": 11.684, "beta": 108.38}, "sites": [["K", "8f", 0.2193, 0.165, 0.3168], ["Sn", "8f", 0.0939, 0.3439, 0.9422], ["S", "4e", 0, 0.8164, 0.25], ["S", "8f", 0.0191, 0.3687, 0.1175], ["S", "8f", 0.1964, 0.0512, 0.0379]]}}, "notes_on_the_results": {"notes": ["Relaxed K₂Sn₂S₅: space group C2/c, 18 atoms in the primitive cell, 26.06 Å³ per atom, 3.37 g/cm³", "Neighbours: K has 8 S at 3.08 to 3.62 Å [1 more S at 4.00 Å]. Sn has 5 S at 2.41 to 2.63 Å [SnS₅ trigonal bipyramid]. S1 has 2 Sn at 2.49 Å (119° apart) and 4 K (2 at 3.51 and 2 at 3.62 Å). S2 has 2 Sn at 2.45 and 2.55 Å (96° apart) and 3 K (1 at 3.08, 1 at 3.36 and 1 at 3.56 Å). S3 has 2 Sn at 2.41 and 2.63 Å (91° apart) and 3 K (1 at 3.14, 1 at 3.28 and 1 at 3.36 Å). The shortest Sn–Sn distance is 3.59 Å and K–Sn 3.83 Å.", "Formation energy: −0.943 eV per atom, from bcc K (space group Im-3m), grey Sn (space group Fd-3m) and orthorhombic S₈ (space group Fddd).", "Magnetism: no moments survive from a start with parallel spins.", "Band gap (r²SCAN+D3): 1.91 eV, indirect, from the zone-boundary point k = (1, 0, 0) to Γ. The least direct gap is 2.16 eV, at a point near k = (0, 0.21, 0). Here k is in the reciprocal axes of the conventional cell."]}, "run_times": {"this_calculation": ["r²SCAN+D3 single point (18 atoms, 24 k-points, spin-polarised): 17 s on 4 vCPUs (AMD EPYC).", "r²SCAN+D3 single point (18 atoms, 96 k-points): 8 s on 16 vCPUs (AMD EPYC).", "r²SCAN+D3 relaxation (18 atoms, 24 k-points, 6 steps): 20 s on 16 vCPUs (Intel Xeon).", "r²SCAN+D3 single point with band energies, 2 runs (18 atoms, 24 k-points): 6 s (bands at 18 k-points) and 13 s (bands at 51 k-points) on 16 vCPUs (AMD EPYC).", "s-dftd3, D3 dispersion energies at several volumes (18 atoms): 1 s on 4 vCPUs (AMD EPYC).", "Together these used 14 vCPU-minutes."]}}